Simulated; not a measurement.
{"formula": "Y3HfIr4", "space_group": "P4/mmm", "property": "Bader charges", "method": {"name": "r²SCAN, with Bader's analysis of the density", "program": "our DFT code", "known_error": "In our tests on over 100 crystals, our DFT code's and VASP's mean charges of an element differed by 0.01 e in the median, and by about 0.3 e at most, in perchlorates, where our DFT code's match a calculation with all the electrons."}, "notes": ["A Bader charge is not an oxidation state: in a salt it's usually smaller, and in an alloy it also counts how the atoms share the space.", "Our own script averages the atoms' charges, and gives any maximum of the density on a bond between two like atoms of a non-metal or metalloid to those atoms.", "Electrons between the atoms, as in an electride, count as an atom's unless the density has a maximum there.", "The values leave out spin–orbit coupling."], "values": {"mean_charges_e": {"Y": 1.69, "Hf": 1.83, "Ir": -1.72}, "mean_basin_volumes_Å3": {"Y": 13.7, "Hf": 12.2, "Ir": 25.3}}, "structure": {"cell": {"a": 3.297, "c": 14.21}, "sites": [["Y", "1a", 0, 0, 0], ["Y", "2g", 0, 0, 0.2531], ["Hf", "1b", 0, 0, 0.5], ["Ir", "2h", 0.5, 0.5, 0.1286], ["Ir", "2h", 0.5, 0.5, 0.3918]], "relaxed_in": "r²SCAN", "starting_structure": "a calculated one from the Alexandria database"}, "ground_state": {"method": "r²SCAN", "program": "our DFT code", "energy_above_hull_meV_per_atom": 3, "magnetic_order": "none"}, "run_times": {"this_property": ["Our DFT code, r²SCAN single point with Bader charges (8 atoms, 576 k-points): 23 s on 4 vCPUs (AMD EPYC)."]}}